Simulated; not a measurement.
{"formula": "BiGa2Al(BO3)4", "space_group": "C2", "property": "quasiparticle band gap", "method": {"name": "G₀W₀ from r²SCAN, without phonons or spin–orbit coupling, but for the values that name the coupling", "program": "dft", "known_error": "In our tests on nine simple compounds of Tl, Pb or Bi, G₀W₀ from r²SCAN was 0.3 eV too wide on average with spin–orbit coupling."}, "notes": ["For the gap with spin–orbit coupling, each band edge is moved as the coupling moves it in r²SCAN.", "Excitons absorb light below this gap: by some tens of meV in a covalent semiconductor, by up to several tenths of an eV in an oxide, and by 1 to 4 eV where molecular ions or separate groups, such as NO₂⁻ or VO₄³⁻, hold them.", "The DFT code gives the quasiparticle levels, and our own scripts extrapolate them in plane waves and k-points and interpolate them onto a denser mesh of k-points.", "Coordinates of k are in the reciprocal axes of the conventional cell."], "values": {"band_gap_eV": 6.38, "gap_type": "indirect", "valence_top_at": "near k = (0.67, 0, −0.67)", "conduction_bottom_at": "zone-boundary point k = (0.5, 0.5, −0.5)", "least_direct_gap_eV": 6.56, "least_direct_gap_at": "zone-boundary point k = (0.5, 0.5, −0.5)", "numerical_error_eV": 0.11, "quasiparticle_weight_at_valence_top": 0.8, "quasiparticle_weight_at_conduction_bottom": 0.84, "gap_between_the_same_states_in_r²SCAN_eV": 4.58, "gap_between_the_same_states_with_bare_exchange_eV": 13.1, "band_gap_with_spin_orbit_eV": 5.36, "gap_type_with_spin_orbit": "indirect, but nearly direct", "conduction_bottom_with_spin_orbit_at": "near k = (0.55, 0.39, −0.52)", "least_direct_gap_with_spin_orbit_eV": 5.44}, "structure": {"cell": {"a": 7.351, "b": 9.45, "c": 6.007, "beta": 113.42}, "sites": [["Bi", "2a", 0, -0.0005, 0], ["Ga", "4c", 0.2248, 0.2219, 0.5557], ["Al", "2a", 0, 0.554, 0], ["B", "2b", 0, 0.4998, 0.5], ["B", "2b", 0, 0.9442, 0.5], ["B", "4c", 0.222, 0.2776, 0.0556], ["O", "2b", 0, 0.0896, 0.5], ["O", "2b", 0, 0.3535, 0.5], ["O", "4c", 0.0672, 0.5717, 0.3461], ["O", "4c", 0.0919, 0.8763, 0.3731], ["O", "4c", 0.1719, 0.2013, 0.2169], ["O", "4c", 0.1975, 0.421, 0.0286], ["O", "4c", 0.1999, 0.7031, 0.0842]], "relaxed_in": "r²SCAN", "starting_structure": "a calculated one from the Materials Project"}, "ground_state": {"method": "r²SCAN", "program": "dft", "energy_above_hull_meV_per_atom": 8, "band_gap_eV": 4.57, "band_gap_with_spin_orbit_eV": 3.55, "magnetic_order": "none"}, "notes_on_the_results": {"notes": ["On 27 k-points, with the screening and the empty bands cut off at 100 eV, G₀W₀'s gap is an unconverged 5.93 eV. Extrapolating the mesh, from 16 and 27 points, changes that by 0.00 eV. Extrapolating the basis, by runs with harder PAW files and cutoffs of up to 260 eV on a coarser mesh, and by a remainder that is fitted to higher cutoffs in small cells, changes it by +0.45 eV. The numerical error is about ±0.11 eV, mostly from the basis."]}, "run_times": {"this_property": ["G₀W₀@r²SCAN quasiparticle energies with their ground state, 3 runs (20 atoms): from 27 s (2×2×2 k-mesh, 499 bands, 100 eV screening cutoff) to 65 s (2×2×2 k-mesh, 548 bands, 105 eV screening cutoff) on 4 vCPUs (Intel Xeon), summing to 2.1 min.", "G₀W₀@r²SCAN quasiparticle energies with their ground state, 3 runs (20 atoms): from 40 s (2×2×2 k-mesh, 1,001 bands, 165 eV screening cutoff) to 1.8 min (2×2×2 k-mesh, 1,903 bands, 260 eV screening cutoff) on 16 vCPUs (Intel Xeon), summing to 3.2 min.", "r²SCAN single point with band energies, 2 runs (20 atoms, 45 k-points): 14 s (bands at 3 k-points) and 15 s (bands at 12 k-points) on 4 vCPUs (Intel Xeon).", "r²SCAN+SOC single point with band energies (20 atoms, 45 k-points, with a search for the band edges over many further k-points): 24 s on 16 vCPUs (Intel Xeon).", "Together these used 68 vCPU-minutes."]}}